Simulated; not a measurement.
{"formula": "BaRhInSn", "space_group": "R3m", "property": "relaxed structure and formation energy", "method": {"name": "r²SCAN", "program": "dft", "known_error": "On alloys and other crystals with few anions or none in our tests, it missed measured formation enthalpies by 0.05 eV per atom and volumes by 1.5% on average. Its competing phases and elements may have used any of our builds. Put on one zero, their energies agreed within 0.13 meV per atom in nine of ten, but about one magnetic run in fifty ended in another state."}, "notes": ["A learned potential took the relaxation's first steps, and DFT finished it. No distortion of lower symmetry was looked for, except any that an order of spins or orbitals brings, so the crystal may be unstable against one.", "The values with spin–orbit coupling rest on a further run, with no atom moved. All the others leave it out.", "The hull is built from a list of measured and predicted phases of these elements, in the same method. Most of those were relaxed by a learned potential and then loosely by DFT, which in a few left the potential's cell as it was.", "In our tests the cohesive energies of 22 transition metals missed by 0.4 eV per atom on average, and a compound carries its elements' errors in proportion.", "The states at the Fermi level are averaged over about 0.1 eV.", "The formation energy is relative to bcc Ba, fcc Rh, tetragonal In and grey Sn.", "Our list of phases has no other structure of this formula, so none was compared.", "r²SCAN puts grey tin, the reference for Sn, about 0.1 eV per atom too far below white tin, the metal (against the real difference in Mehl et al., arXiv:2010.07168). So a metal's formation energy can be about 0.1 eV too high for each Sn atom, as our fit to measured intermetallics also finds, with a wide scatter. That changes its energy above the hull only where elemental Sn is a competing phase."], "structure": {"cell": {"a": 4.621, "c": 18.451}, "sites": [["Ba", "3a", 0, 0, 0], ["Rh", "3a", 0, 0, 0.1777], ["In", "3a", 0, 0, 0.7965], ["Sn", "3a", 0, 0, 0.5419]], "relaxed_in": "r²SCAN", "before_relaxation": {"source": "a calculated one from the Alexandria database", "space_group": "R3m", "cell": {"a": 4.655, "c": 18.464}, "sites": [["Ba", "3a", 0, 0, 0], ["Rh", "3a", 0, 0, 0.1792], ["In", "3a", 0, 0, 0.7953], ["Sn", "3a", 0, 0, 0.5437]]}}, "values": {"formation_energy_eV_per_atom": -0.556, "energy_above_hull_meV_per_atom": 125, "cohesive_energy_eV_per_atom": 3.84, "band_gap_eV": 0.0, "states_at_fermi_level_per_eV_per_atom": 0.6, "unenhanced_sommerfeld_coefficient_mJ_per_K2_per_mol_of_atoms": 1.42, "density_g_per_cm3": 6.92, "volume_Å3_per_atom": 28.43, "magnetic_order": "none", "formation_energy_with_spin_orbit_eV_per_atom": -0.557, "band_gap_with_spin_orbit_eV": 0.0, "states_at_fermi_level_with_spin_orbit_per_eV_per_atom": 0.6, "dimensions_of_bonding": 3, "is_polar": true, "nearest_neighbours_Å": {"Rh–Sn": 2.73, "Rh–In": 2.81, "Ba–Rh": 3.28}, "neighbours": {"Ba": "4 Rh (1 at 3.28 and 3 at 3.92 Å), 3 Sn at 3.52 Å and 4 In (3 at 3.59 and 1 at 3.76 Å)", "Rh": "3 Sn at 2.73 Å, 3 In at 2.81 Å and 4 Ba (1 at 3.28 and 3 at 3.92 Å)", "In": "3 Rh at 2.81 Å, 3 Sn at 3.04 Å and 4 Ba (3 at 3.59 and 1 at 3.76 Å)", "Sn": "3 Rh at 2.73 Å, 3 In at 3.04 Å and 3 Ba at 3.52 Å"}, "lowest_mixture_of_other_formulas": [{"formula": "BaSn", "space_group": "Cmcm", "share_of_atoms": 0.5, "formation_energy_eV_per_atom": -0.846, "structure_is_from": "the Materials Project"}, {"formula": "RhIn", "space_group": "Pm-3m", "share_of_atoms": 0.5, "formation_energy_eV_per_atom": -0.515, "structure_is_from": "the Materials Project"}], "energy_above_that_mixture_meV_per_atom": 125}, "notes_on_the_results": {"notes": ["No lower state came from starting with parallel or opposed spins."]}, "run_times": {"relaxation_and_ground_state": ["The learned potential PET-MAD, first guess at the structure, which DFT may not use (4 atoms): 21 s on 4 vCPUs (Intel Xeon).", "r²SCAN single point, 7 runs: from 6 s (4 atoms, 338 k-points, light settings) to 14 s (8 atoms, 169 k-points, spin-polarised, light settings) on 4 vCPUs (AMD EPYC), summing to 66 s.", "r²SCAN single point, 2 runs (8 atoms, spin-polarised, light settings): 8 s (160 k-points) and 10 s (196 k-points) on 16 vCPUs (AMD EPYC).", "r²SCAN relaxation (4 atoms, 320 k-points, 6 steps): 18 s on 4 vCPUs (AMD EPYC).", "r²SCAN relaxation (4 atoms, 2,048 k-points, 6 steps): 19 s on 16 vCPUs (AMD EPYC).", "r²SCAN single point with band energies (4 atoms, 500 k-points, bands at 208 k-points): 12 s on 4 vCPUs (AMD EPYC).", "r²SCAN single point with density of states (4 atoms, 1,372 k-points): 16 s on 4 vCPUs (AMD EPYC).", "r²SCAN+SOC single point with density of states (4 atoms, 1,372 k-points): 23 s on 16 vCPUs (AMD EPYC).", "Together these used 25 vCPU-minutes."]}}